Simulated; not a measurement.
{"formula": "Cs3AlF6", "space_group": "R-3", "property": "band gap under pressure", "method": {"name": "r²SCAN, from cells of slightly less and more volume with the shape and atoms relaxed, at 0 K", "program": "dft", "known_error": "In our tests of r²SCAN on nine mostly stiff crystals without moments, the gap's dE/d ln V was on average 1.0 eV from the measured one and its dE/dP 7 meV per GPa, though a soft crystal's error per GPa can be many times that."}, "notes": ["The remaining notes are on the crystal's structure and ground state.", "The gap of a halide in r²SCAN is typically 25 to 35% too narrow, by our tests."], "caution": "Some of these results are doubtful; see the notes after them.", "values": {"gap_slope_with_pressure_meV_per_GPa": 187, "gap_slope_with_log_volume_eV": -7.0, "least_direct_gap_slope_with_log_volume_eV": -7.31, "hydrostatic_bulk_modulus_GPa": 37.4}, "structure": {"cell": {"a": 6.594, "c": 15.84}, "sites": [["Cs", "3a", 0, 0, 0], ["Cs", "6c", 0, 0, 0.2517], ["Al", "3b", 0, 0, 0.5], ["F", "18f", 0.0758, 0.504, 0.233]], "relaxed_in": "r²SCAN", "starting_structure": "a calculated one from the Open Quantum Materials Database"}, "ground_state": {"method": "r²SCAN", "program": "dft", "energy_above_hull_meV_per_atom": 8, "band_gap_eV": 7.38, "magnetic_order": "none"}, "notes_on_the_results": {"notes": ["With 2% less and more volume (steps of 0.02 in ln V), and the shape and atoms relaxed, the pressure changes by +0.79 and −0.70 GPa, which is a bulk modulus of 37.4 GPa. Each 1% of volume changes a by 0.34% and c by 0.33%.", "The r²SCAN gap changes by +141 meV when squeezed and by −139 meV when stretched, so dE/d ln V is −7.00 eV and dE/dP is 187.3 meV per GPa.", "The least direct gap changes by +148 meV when squeezed and by −145 meV when stretched, so its dE/d ln V is −7.31 eV and its dE/dP is 195.4 meV per GPa.", "Its elastic constants didn't settle whether the structure is mechanically stable, and these results are for it with its symmetry kept.", "The remaining notes are on the crystal's structure and ground state.", "The crystal lies 8 meV per atom above another structure of this formula, one built by analogy with a form of K₃AlF₆, in space group I4/m."]}, "run_times": {"this_property": ["r²SCAN relaxation in a fixed cell, 7 runs (10 atoms, 6×6×6 k-mesh): from 3 s (2 steps) to 15 s (1 step) on 16 vCPUs, summing to 58 s.", "r²SCAN single point with band energies, 3 runs (10 atoms, 4×4×4 k-mesh, bands at 38 k-points): 12 to 13 s each on 4 vCPUs (Intel Xeon), summing to 37 s.", "Together these used 18 vCPU-minutes."]}}